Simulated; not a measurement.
{"material": "amorphous SiO₂/largely crystalline HfO₂ with an oxide layer of 75% Dy and 25% Ge", "family": "dipole layers between amorphous silica and largely crystalline hafnia", "design": {"dopant": "Ge", "codopant": "Dy", "share": 75}, "added_cations_1e14_per_cm2": {"Dy": 5.44, "Ge": 1.81}, "method": "Learned potentials made this structure. NEP89 quenched the two films, and PET-MAD relaxed them, and then, with every mass set to 25 u, melted the middle of the stack at 5000 K, held it at 3200 K for 4.5 ps, cooled it to 1400 K in 9 ps and then to 100 K, and relaxed it. r²SCAN in our DFT code at 500 eV (PAW, Γ point, dipole correction) then relaxed it for up to 12 steps, towards 0.12 eV/Å. Atoms tagged 0 stayed where the potentials put them, and those tagged 2 moved as one body. The undoped stacks' and crystalline oxides' values were calculated beforehand in our DFT code, with the same PAW files. A threshold shift is the vacuum step of a blank, which is the same stack with a layer of HfO₂, less this stack's. The learned potential is poor for open 4f shells, so it melted Y in place of Dy, and only the DFT relaxation tells the two apart. There Dy is trivalent, with its 4f electrons held in the core, so their levels are left out of the gap.", "check_against_measurements": "This method missed its check: for six elements, differences between mean shifts were 0.32 V off, where 0.25 was allowed and predicting no change gives 0.44. That supports a large change's direction, and not its size. The other quantities are unchecked. Measured with Dy alone, in other stacks: about −0.25 V from a 1 nm cap, of which an unknown share reached the interface (Van Elshocht et al., Journal of Vacuum Science and Technology B 27, 209, 2009). No measured shift was compared for Ge.", "limits": "There is no silicon channel, gate metal or fixed charge, and the layer was put at the interface by hand. The potentials have no explicit long-range electrostatics. PET-MAD's energies favour large dipoles more than r²SCAN's do, so it probably exaggerates differences between layers. The slab's free faces can set its gap. The melt's height is fixed by an assumed volume for each oxide, which the added thickness mostly repeats.", "note": "This is one small glass. Its step scatters from glass to glass by 0.6 to 1.2 V, depending on the layer, so only the mean of many is a prediction. A state's shares are as our DFT code divides it among the atoms, and another division would give other shares.", "caution": "Some of these results are doubtful; see the notes after them.", "zero_of_the_shifts": "The blank only adds HfO₂ to HfO₂, which should shift nothing, yet its vacuum step lies 0.26 ± 0.05 V from that of the stack with no layer, for an unknown cause. So the zero of these shifts is unsure by about that much, and those from the blank were mostly more negative than the measured ones.", "threshold_shift_of_all_cells_V": {"mean": -0.312, "standard_error": 0.073, "cells": 125, "mean_from_the_stack_with_no_layer": -0.043}, "r2SCAN": {"vacuum_step_hafnia_less_silica_eV": -0.539, "slab_gap_eV": 4.209, "highest_filled_state_shares": {"O": 0.96, "Si": 0.0, "Hf": 0.04, "Dy": 0.0, "Ge": 0.0}, "lowest_empty_state_shares": {"O": 0.64, "Si": 0.25, "Hf": 0.04, "Dy": 0.03, "Ge": 0.04}, "threshold_shift_V": -0.437, "largest_force_left_eV_per_angstrom": 0.103, "dopants": {"Dy": {"effective_coordination_number": 5.32, "oxygen_bond_angstrom": 2.282, "share_of_its_oxygens_on_Si": 0.35, "share_of_its_oxygens_on_Hf": 0.62}, "Ge": {"effective_coordination_number": 4.4, "oxygen_bond_angstrom": 1.811, "share_of_its_oxygens_on_Si": 0.3, "share_of_its_oxygens_on_Hf": 0.7}}, "Si_O_Si_bridges": 41, "oxygens_on_one_Si": 13, "O_O_bonds": 0}, "structure_from_the_learned_potentials": {"cell_angstrom": [10.5, 10.5, 29.0], "elements": "O O O O O O Si O Si Si Si O O O O O Si Si Si O O O O O O Si Si Si O O O Si O O O O Si O O O O Si O O O O Si Si O O Si Si O O Si O O O O O Si Si Si Si O O O Si O O O Si O O Hf O O Hf O Hf O O O Hf O Hf O O O O Hf O Hf Hf Hf Hf O O O O O O Hf O O O Hf O Hf O O O O Hf O O Hf Hf O O O Hf O O Hf O Hf O O O Hf Hf O O O Hf Hf O O O O Hf O O O O Dy O O Dy O Dy Dy O Dy O Ge O O O O Ge Dy O O", "tags": "101110011011010001010010011000100001011110010000100011110011111001010101211122122221221112212111211211222111121122221212211221122111221221112221111111111111111111111", "positions_angstrom": [[7.922, 2.531, 10.004], [5.072, 6.774, 6.552], [4.548, 7.097, 10.014], [9.127, 6.931, 12.843], [1.187, 8.266, 12.226], [7.881, 7.636, 6.215], [1.552, 8.604, 6.557], [5.815, 9.202, 10.652], [3.347, 6.052, 9.758], [4.148, 9.952, 6.39], [7.038, 10.121, 11.136], [1.695, 6.777, 9.812], [2.979, 3.093, 6.459], [3.632, 2.664, 12.352], [3.766, 5.393, 8.282], [9.77, 1.144, 8.646], [4.413, 2.364, 6.69], [4.448, 10.116, 14.308], [8.202, 1.289, 9.05], [3.407, 4.892, 10.902], [1.189, 4.68, 8.041], [5.832, 3.13, 6.382], [1.537, 1.223, 12.059], [2.469, 7.542, 7.422], [9.342, 5.638, 5.494], [0.8, 8.254, 10.688], [3.168, 1.13, 11.929], [9.357, 4.074, 5.94], [6.7, 7.83, 8.406], [0.802, 9.751, 7.421], [9.741, 7.85, 10.462], [0.252, 5.694, 8.902], [4.373, 0.968, 5.842], [9.897, 6.681, 7.901], [2.63, 5.498, 5.959], [7.228, 7.027, 10.83], [3.447, 0.871, 8.844], [6.643, 1.068, 11.791], [0.934, 9.676, 9.902], [7.715, 3.479, 12.383], [8.046, 9.227, 12.05], [7.42, 2.819, 6.662], [1.883, 1.278, 8.66], [5.135, 4.786, 12.95], [0.444, 3.66, 5.852], [4.423, 2.023, 8.279], [1.805, 4.212, 6.584], [0.62, 0.262, 8.66], [5.012, 1.039, 14.802], [3.784, 10.035, 7.982], [9.432, 7.019, 6.361], [6.34, 7.835, 6.829], [5.593, 3.358, 10.824], [10.107, 5.092, 10.222], [6.056, 7.757, 9.927], [3.487, 5.483, 14.817], [8.34, 2.939, 5.254], [7.462, 1.465, 7.596], [5.469, 8.938, 14.411], [3.663, 0.767, 10.442], [4.432, 3.96, 11.773], [8.528, 7.721, 11.565], [5.052, 5.121, 14.57], [3.541, 6.37, 7.007], [8.438, 3.956, 7.338], [7.811, 10.409, 9.739], [2.795, 9.296, 5.684], [6.97, 2.628, 11.321], [5.598, 9.187, 6.264], [10.317, 0.291, 13.882], [0.24, 7.899, 5.818], [0.739, 1.553, 13.45], [7.749, 3.203, 21.728], [2.792, 4.306, 17.446], [1.011, 5.581, 17.604], [9.945, 6.738, 18.302], [7.748, 10.204, 21.728], [3.91, 1.45, 22.225], [1.047, 9.054, 18.735], [1.245, 6.699, 23.32], [7.793, 1.452, 23.685], [10.277, 6.701, 21.926], [10.276, 3.2, 21.928], [6.279, 3.344, 19.795], [2.54, 4.949, 23.696], [1.245, 3.199, 23.32], [7.797, 3.286, 18.589], [0.96, 7.552, 16.227], [6.373, 1.089, 19.817], [7.792, 4.951, 23.683], [6.5, 3.198, 23.314], [6.477, 8.822, 19.376], [9.162, 4.95, 22.212], [2.859, 3.208, 19.213], [2.622, 8.449, 17.225], [5.533, 1.799, 16.542], [0.099, 1.449, 23.741], [3.891, 4.682, 20.111], [5.047, 3.7, 15.48], [5.353, 1.448, 23.746], [9.157, 1.454, 20.119], [6.396, 5.389, 19.693], [1.246, 10.198, 23.321], [0.098, 4.95, 23.742], [2.499, 6.703, 21.739], [7.451, 6.638, 17.592], [9.807, 3.227, 19.214], [9.118, 4.931, 20.128], [2.894, 3.708, 15.606], [10.275, 10.199, 21.929], [3.745, 10.456, 12.851], [3.661, 1.316, 20.077], [5.023, 10.199, 21.933], [6.499, 6.698, 23.314], [2.54, 1.452, 23.697], [5.352, 8.448, 23.746], [5.012, 10.188, 19.157], [9.163, 1.45, 22.213], [10.437, 2.079, 16.115], [2.498, 3.204, 21.737], [7.75, 6.703, 21.727], [8.13, 6.61, 19.5], [3.148, 10.236, 18.103], [2.54, 8.452, 23.694], [3.912, 8.449, 22.223], [8.974, 8.478, 20.032], [10.016, 8.572, 17.518], [5.352, 4.949, 23.745], [7.792, 8.451, 23.682], [8.866, 10.24, 17.844], [1.942, 0.044, 19.72], [7.969, 10.29, 19.638], [0.098, 8.448, 23.742], [5.023, 3.199, 21.933], [5.825, 10.477, 17.289], [6.5, 10.198, 23.315], [9.163, 8.449, 22.212], [3.858, 8.69, 20.108], [1.179, 1.802, 19.24], [0.823, 10.113, 16.351], [5.024, 6.698, 21.931], [3.91, 4.949, 22.224], [2.498, 10.205, 21.738], [1.072, 4.338, 19.232], [0.027, 3.02, 13.501], [2.005, 1.805, 14.544], [0.093, 8.486, 14.183], [5.009, 2.926, 18.309], [3.155, 1.897, 16.75], [4.503, 6.703, 19.315], [9.76, 4.243, 17.3], [8.914, 0.62, 15.811], [9.393, 4.682, 12.414], [6.21, 6.0, 15.19], [7.524, 4.589, 16.586], [4.54, 7.87, 17.318], [10.151, 3.67, 15.488], [2.448, 6.787, 18.328], [7.402, 2.232, 16.096], [3.126, 9.765, 15.343], [1.094, 4.694, 15.558], [2.141, 0.682, 15.978], [6.394, 8.079, 16.187], [8.928, 8.78, 15.66], [8.866, 4.615, 14.806]]}, "structure_after_r2SCAN": {"cell_angstrom": [10.5, 10.5, 29.0], "elements": "O O O O O O Si O Si Si Si O O O O O Si Si Si O O O O O O Si Si Si O O O Si O O O O Si O O O O Si O O O O Si Si O O Si Si O O Si O O O O O Si Si Si Si O O O Si O O O Si O O Hf O O Hf O Hf O O O Hf O Hf O O O O Hf O Hf Hf Hf Hf O O O O O O Hf O O O Hf O Hf O O O O Hf O O Hf Hf O O O Hf O O Hf O Hf O O O Hf Hf O O O Hf Hf O O O O Hf O O O O Dy O O Dy O Dy Dy O Dy O Ge O O O O Ge Dy O O", "tags": "101110011011010001010010011000100001011110010000100011110011111001010101211122122221221112212111211211222111121122221212211221122111221221112221111111111111111111111", "positions_angstrom": [[7.884, 2.523, 9.998], [5.072, 6.774, 6.552], [4.492, 7.104, 9.992], [9.108, 6.887, 12.724], [1.179, 8.181, 12.128], [7.881, 7.636, 6.215], [1.552, 8.604, 6.557], [5.768, 9.19, 10.597], [3.292, 6.039, 9.735], [4.148, 9.952, 6.39], [6.996, 10.109, 11.108], [1.633, 6.751, 9.741], [2.979, 3.093, 6.459], [3.53, 2.686, 12.338], [3.766, 5.393, 8.282], [9.77, 1.144, 8.646], [4.413, 2.364, 6.69], [4.336, 10.134, 14.107], [8.202, 1.289, 9.05], [3.298, 4.853, 10.814], [1.189, 4.68, 8.041], [5.832, 3.13, 6.382], [1.444, 1.248, 11.885], [2.469, 7.542, 7.422], [9.342, 5.638, 5.494], [0.748, 8.236, 10.622], [3.075, 1.158, 11.859], [9.357, 4.074, 5.94], [6.7, 7.83, 8.406], [0.802, 9.751, 7.421], [9.68, 7.87, 10.372], [0.252, 5.694, 8.902], [4.373, 0.968, 5.842], [9.897, 6.681, 7.901], [2.63, 5.498, 5.959], [7.169, 6.987, 10.785], [3.447, 0.871, 8.844], [6.6, 1.028, 11.766], [0.921, 9.668, 9.877], [7.574, 3.483, 12.346], [8.002, 9.182, 11.994], [7.42, 2.819, 6.662], [1.883, 1.278, 8.66], [5.113, 4.85, 12.743], [0.444, 3.66, 5.852], [4.423, 2.023, 8.279], [1.805, 4.212, 6.584], [0.62, 0.262, 8.66], [4.728, 1.13, 14.553], [3.784, 10.035, 7.982], [9.432, 7.019, 6.361], [6.34, 7.835, 6.829], [5.483, 3.256, 10.729], [10.064, 5.075, 10.178], [6.0, 7.74, 9.909], [3.347, 5.446, 14.492], [8.34, 2.939, 5.254], [7.462, 1.465, 7.596], [5.494, 9.06, 14.157], [3.688, 0.82, 10.411], [4.354, 3.928, 11.667], [8.482, 7.691, 11.484], [4.925, 5.171, 14.333], [3.541, 6.37, 7.007], [8.438, 3.956, 7.338], [7.79, 10.409, 9.724], [2.795, 9.296, 5.684], [6.864, 2.59, 11.274], [5.598, 9.187, 6.264], [10.17, 0.2, 13.614], [0.24, 7.899, 5.818], [0.627, 1.456, 13.283], [7.608, 3.126, 21.314], [2.743, 4.337, 17.066], [0.914, 5.513, 17.247], [9.918, 6.646, 18.064], [7.607, 10.128, 21.315], [3.769, 1.373, 21.811], [0.926, 8.949, 18.414], [1.104, 6.622, 22.906], [7.652, 1.375, 23.271], [10.136, 6.624, 21.512], [10.135, 3.124, 21.514], [6.195, 3.296, 19.411], [2.399, 4.872, 23.282], [1.104, 3.122, 22.907], [7.67, 3.172, 18.16], [0.833, 7.414, 15.95], [6.198, 1.03, 19.417], [7.651, 4.874, 23.27], [6.358, 3.121, 22.901], [6.303, 8.795, 18.946], [9.021, 4.873, 21.799], [2.756, 3.124, 18.755], [2.465, 8.323, 16.929], [5.496, 1.846, 16.217], [-0.042, 1.372, 23.327], [3.791, 4.589, 19.702], [4.987, 3.754, 15.234], [5.212, 1.371, 23.332], [9.004, 1.375, 19.721], [6.306, 5.339, 19.184], [1.104, 10.121, 22.907], [-0.043, 4.873, 23.328], [2.358, 6.626, 21.325], [7.504, 6.696, 17.21], [9.708, 3.11, 18.784], [8.991, 4.794, 19.73], [2.797, 3.621, 15.262], [10.134, 10.122, 21.516], [3.586, 10.389, 12.69], [3.506, 1.216, 19.65], [4.882, 10.122, 21.519], [6.358, 6.621, 22.9], [2.399, 1.376, 23.284], [5.211, 8.371, 23.332], [4.842, 10.136, 18.719], [9.022, 1.373, 21.799], [10.201, 2.007, 15.97], [2.356, 3.127, 21.324], [7.609, 6.626, 21.314], [8.078, 6.506, 19.127], [2.926, 10.219, 17.645], [2.399, 8.374, 23.281], [3.771, 8.372, 21.81], [8.831, 8.433, 19.581], [9.833, 8.487, 17.272], [5.211, 4.872, 23.332], [7.65, 8.374, 23.269], [8.719, 10.199, 17.483], [1.778, -0.028, 19.359], [7.789, 10.25, 19.241], [-0.043, 8.371, 23.329], [4.882, 3.122, 21.519], [5.715, 10.459, 16.878], [6.358, 10.121, 22.901], [9.022, 8.372, 21.799], [3.666, 8.67, 19.673], [1.02, 1.704, 18.842], [0.715, 9.977, 16.029], [4.883, 6.621, 21.518], [3.769, 4.872, 21.811], [2.356, 10.128, 21.325], [0.967, 4.207, 18.82], [-0.132, 2.904, 13.327], [1.844, 1.659, 14.416], [0.029, 8.431, 14.03], [4.918, 2.892, 17.944], [2.998, 1.935, 16.577], [4.382, 6.639, 18.958], [9.616, 4.271, 16.964], [8.754, 0.543, 15.458], [9.294, 4.637, 12.299], [6.063, 6.093, 14.973], [7.395, 4.628, 16.247], [4.426, 7.858, 17.031], [10.005, 3.574, 15.243], [2.349, 6.691, 18.031], [7.315, 2.214, 15.653], [3.064, 9.675, 15.122], [0.99, 4.54, 15.224], [2.114, 0.551, 15.898], [6.319, 8.164, 15.969], [8.807, 8.706, 15.393], [8.783, 4.618, 14.546]]}, "notes_on_the_results": {"known_limit": "Where our DFT code holds a lanthanide's 4f shell in the core, it uses pslibrary's PAW files with an added f projector. That projector was set by agreement with VASP, so a repeat in VASP isn't wholly independent. "}, "run_times": ["melt and quench of 2 cells with the learned potential PET-MAD, 64 runs (165 atoms): 2,456 to 5,057 s each on 4 vCPUs (AMD EPYC, Intel Xeon).", "r²SCAN relaxation in our DFT code, 128 runs (165 atoms): 150 to 1,393 s each on 16 vCPUs (AMD EPYC, Intel Xeon).", "HSE06 single point in our DFT code, 3 runs (165 atoms): 461 to 1,679 s each on 16 vCPUs (AMD EPYC, Intel Xeon)."]}